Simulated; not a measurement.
{"formula": "Sr2Mg3Al", "space_group": "R-3m", "property": "orbital make-up of the electronic states", "method": {"name": "r²SCAN, with Löwdin's projections of the states", "program": "our DFT code", "known_error": "In our tests on 61 crystals, our DFT code and VASP agreed within 0.05 eV on a centre and 1 point on a share nine times in ten, but another choice of orbitals often changes a share by 10 to 60% of itself, and typically moves a centre by 0.1 eV, or by 0.3 for an early metal's d and 0.7 for a metal's p."}, "notes": ["Our DFT code projects the states on free atoms' orbitals, made orthogonal by Löwdin's method, and our own script averages over energy, so counts and shares are approximate.", "A shell's centre is the mean energy of the middle 80% of its filled states, over all its element's atoms, and its marks are the means around their 10% and 90% points. Its count includes its share of the bonds, so a formally empty shell has one too.", "Energies are from the Fermi level, and states are counted down to −17 eV. A shell may have gaps between its marks, so its centre is a mean and needn't be a level. Weight in a distant band can pull a mark far out, and the centre too.", "Densities of states are of both spins, and are converged to about 5%, except beside narrow peaks and in dips. Those at the Fermi level are averaged over about 0.1 eV, so beside a steep edge they take in its tail.", "The rest of the states lies in shells that aren't named, such as most elements' outer s, or in no orbital, as between the atoms. Most metals' empty p shells aren't projected on, so their neighbours' counts and shares take in part of that weight.", "The empty d shell of Sr is projected on for the shares, and not for the counts.", "The d shell of Sr is wide enough to take in part of the neighbours' states, so its weight at the Fermi level can be too high."], "caution": "The crystal's structure or ground state is in some doubt; see the notes after the results.", "structure": {"cell": {"a": 6.249, "c": 15.469}, "sites": [["Sr", "6c", 0, 0, 0.3726], ["Mg", "9d", 0.5, 0, 0.5], ["Al", "3a", 0, 0, 0]], "relaxed_in": "r²SCAN", "starting_structure": "a calculated one from the Alexandria database"}, "values": {"filled_shells": {"Al 3p": {"electrons_per_atom": 3.4, "centre_eV": -1.67, "lower_mark_eV": -3.8, "upper_mark_eV": -0.4}}, "states_at_the_fermi_level_per_eV_per_atom": 0.67, "mean_states_per_eV_per_atom_in_ranges_from_the_fermi_level": {"−1.5 to 0 eV": 0.56, "−0.3 to 0 eV": 0.72, "0 to 0.3 eV": 0.59, "0 to 1.5 eV": 0.61}, "shares_at_the_fermi_level_percent": {"Sr 4d": 48, "Al 3p": 16, "the rest": 36}, "states_at_the_fermi_level_per_eV_per_atom_of_its_element": {"Sr 4d": 0.98, "Al 3p": 0.64}}, "ground_state": {"method": "r²SCAN", "program": "our DFT code", "energy_above_hull_meV_per_atom": 30, "magnetic_order": "none"}, "notes_on_the_results": {"notes": ["Within 1.5 eV of the Fermi level the density of states, per eV and atom and averaged over about 0.1 eV, is highest (0.73) at −0.20 eV. Within 1.5 eV of the Fermi level it is lowest (0.31) at −1.45 eV.", "The remaining notes are on the crystal's structure and ground state.", "Another structure of this formula, one from the Materials Project in space group P6_3/mmc, lies 9 meV per atom below the crystal."]}, "run_times": {"this_property": ["Our DFT code, r²SCAN single point with density of states, 2 runs (6 atoms, 7×7×7 k-mesh, 13×13×13 k-mesh for the density of states): 7 to 12 s each on 16 vCPUs (AMD EPYC).", "Of these, the runs added for the analysis of the shells (methods run: r²SCAN) used 3.2 vCPU-minutes.", "Of these, the runs added for the analysis of the Fermi level (methods run: r²SCAN) used 1.9 vCPU-minutes.", "A calculation may also rest on runs that weren't added for it."]}}